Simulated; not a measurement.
{"formula": "Cu2MnSb", "space_group": "P4/mmm", "property": "relaxed structure and formation energy", "method": {"name": "r²SCAN", "program": "dft", "known_error": "On magnetic metals in our tests, it missed measured formation enthalpies by 0.08 eV per atom and volumes by 2% on average. Its competing phases and elements may have used any of our builds. Put on one zero, their energies agreed within 0.13 meV per atom in nine of ten, but about one magnetic run in fifty ended in another state."}, "notes": ["A learned potential took the relaxation's first steps, and DFT finished it. No distortion of lower symmetry was looked for, except any that an order of spins or orbitals brings, so the crystal may be unstable against one.", "The values with spin–orbit coupling rest on a further run, with no atom moved and the spins started along c. All the others leave it out.", "The hull is built from a list of measured and predicted phases of these elements, in the same method. Most of those were relaxed by a learned potential and then loosely by DFT, which in a few left the potential's cell as it was.", "In our tests the cohesive energies of 22 transition metals missed by 0.4 eV per atom on average, and a compound carries its elements' errors in proportion.", "The states at the Fermi level are averaged over about 0.1 eV.", "r²SCAN can give a metal moments that are too large, or that the real one lacks, and can choose the wrong order."], "values": {"formation_energy_eV_per_atom": 0.021, "energy_above_hull_meV_per_atom": 139, "cohesive_energy_eV_per_atom": 3.37, "band_gap_eV": 0.0, "states_at_fermi_level_per_eV_per_atom": 0.42, "unenhanced_sommerfeld_coefficient_mJ_per_K2_per_mol_of_atoms": 1.0, "density_g_per_cm3": 8.31, "volume_Å3_per_atom": 15.18, "magnetic_order": "antiferromagnetic", "kind_of_order_is_decided_in_this_method": true, "net_moment_μB_per_formula_unit": 0.0, "formation_energy_with_spin_orbit_eV_per_atom": 0.024, "band_gap_with_spin_orbit_eV": 0.0, "states_at_fermi_level_with_spin_orbit_per_eV_per_atom": 0.42, "dimensions_of_bonding": 3, "is_polar": false, "nearest_neighbours_Å": {"Cu–Mn": 2.78, "Cu–Sb": 2.78}, "neighbours": {"Cu": "4 Mn at 2.78 Å, 4 Sb at 2.78 Å and 4 Cu at 2.78 Å [cuboctahedron]", "Mn": "8 Cu at 2.78 Å and 4 Sb at 2.78 Å [cuboctahedron]", "Sb": "8 Cu at 2.78 Å and 4 Mn at 2.78 Å [cuboctahedron]"}, "shortest_distances_of_other_pairs_Å": {"Mn–Mn": 3.93, "Sb–Sb": 3.93}, "lowest_mixture_of_other_formulas": [{"formula": "MnSb", "space_group": "P6_3/mmc", "share_of_atoms": 0.5, "formation_energy_eV_per_atom": -0.235, "structure_is_from": "the Materials Project"}, {"formula": "Cu", "share_of_atoms": 0.5}], "energy_above_that_mixture_meV_per_atom": 139}, "structure": {"cell": {"a": 3.931, "c": 3.929}, "sites": [["Cu", "2e", 0, 0.5, 0.5], ["Mn", "1a", 0, 0, 0], ["Sb", "1c", 0.5, 0.5, 0]], "relaxed_in": "r²SCAN", "before_relaxation": {"source": "a calculated one from the Alexandria database", "space_group": "P4/mmm", "cell": {"a": 3.896, "c": 3.994}, "sites": [["Cu", "2e", 0, 0.5, 0.5], ["Mn", "1a", 0, 0, 0], ["Sb", "1c", 0.5, 0.5, 0]]}}, "notes_on_the_results": {"notes": ["The formation energy is relative to fcc Cu, antiferromagnetic δ-Mn (lower in r²SCAN than its usual form) and rhombohedral Sb.", "Another structure of this formula, one from the Materials Project in space group Fm-3m, lies 136 meV per atom above the crystal."]}, "run_times": {"relaxation_and_ground_state": ["The learned potential PET-OMat, first guess at the structure, which DFT may not use (4 atoms): 8 s on 4 vCPUs (Intel Xeon).", "r²SCAN single point, 12 runs (spin-polarised): from 8 s (4 atoms, 150 k-points) to 52 s (16 atoms, 196 k-points, light settings) on 4 vCPUs (Intel Xeon), summing to 3.7 min.", "r²SCAN single point, 3 runs (spin-polarised): from 9 s (8 atoms, 792 k-points) to 22 s (16 atoms, 864 k-points) on 16 vCPUs (AMD EPYC), summing to 49 s.", "r²SCAN relaxation (4 atoms, 588 k-points, spin-polarised, 6 steps): 25 s on 4 vCPUs (Intel Xeon).", "r²SCAN relaxation, 7 runs (spin-polarised): from 10 s (4 atoms, 3,456 k-points, 6 steps) to 57 s (16 atoms, 864 k-points, 5 steps) on 16 vCPUs (AMD EPYC), summing to 2.6 min.", "r²SCAN single point with band energies (8 atoms, 1,728 k-points, bands at 194 k-points, spin-polarised): 25 s on 16 vCPUs (AMD EPYC).", "r²SCAN single point with density of states (8 atoms, 250 k-points, 2,000-point k-mesh for the density of states, spin-polarised): 15 s on 16 vCPUs (Intel Xeon).", "r²SCAN+SOC single point with density of states (8 atoms, 250 k-points, 2,000-point k-mesh for the density of states): 62 s on 16 vCPUs (Intel Xeon).", "Together these used 98 vCPU-minutes."]}}